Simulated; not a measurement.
{"formula": "V3AuN", "space_group": "Imma", "property": "electric field gradients and quadrupole couplings", "method": {"name": "r²SCAN", "program": "dft", "known_error": "These runs use the DFT code's usual PAW data, as the ground state did."}, "notes": ["The gradients are for atoms at rest. Vzz is the tensor's principal value of largest size. A coupling is the size of eQVzz/h, for the isotope's tabulated quadrupole moment Q (Stone, IAEA, INDC(NDS)-0833, 2021). A site's number counts its element's sites in the structure's order.", "Spin–orbit coupling is left out, which can move the gradients at and beside Au. In our tests it moved some heavy elements' by next to nothing, and Bi's in Bi₂Se₃ by over half.", "The gradients are those of the magnetic state, whose order, uneven filling of the orbitals or slight distortion can give a site a gradient or an asymmetry that the structure's symmetry forbids. Where it makes a site's atoms differ, the largest is given. An NQR line leaves out the hyperfine field of that order, which would split it.", "The remaining notes are on the crystal's structure and ground state.", "r²SCAN can give a metal moments that are too large, or that the real one lacks, and can choose the wrong order."], "caution": "Some of these results are doubtful; see the notes after them.", "structure": {"cell": {"a": 4.021, "b": 3.989, "c": 15.728}, "sites": [["V", "4e", 0, 0.25, 0.0564], ["V", "4e", 0, 0.25, 0.5644], ["V", "4e", 0, 0.25, 0.807], ["Au", "4e", 0, 0.25, 0.3151], ["N", "4e", 0, 0.25, 0.9328]], "relaxed_in": "r²SCAN", "starting_structure": "a calculated one from the Alexandria database"}, "values": {"sites": {"V1": {"Vzz_1e21_V_per_m2": -3.47, "asymmetry": 0.86, "isotope": "51V", "quadrupole_coupling_size_MHz": 4.37, "highest_NQR_line_MHz": 0.861}, "V2": {"Vzz_1e21_V_per_m2": -4.4, "asymmetry": 0.05, "isotope": "51V", "quadrupole_coupling_size_MHz": 5.54, "highest_NQR_line_MHz": 1.19}, "V3": {"Vzz_1e21_V_per_m2": 2.32, "asymmetry": 0.78, "isotope": "51V", "quadrupole_coupling_size_MHz": 2.91, "highest_NQR_line_MHz": 0.583}, "Au": {"Vzz_1e21_V_per_m2": -11.8, "asymmetry": 0.16, "Vzz_axis": "along b", "isotope": "197Au", "quadrupole_coupling_size_MHz": 156, "highest_NQR_line_MHz": 78.5}, "N": {"Vzz_1e21_V_per_m2": 0.54, "asymmetry": 0.88, "isotope": "14N", "quadrupole_coupling_size_MHz": 0.267, "highest_NQR_line_MHz": 0.259}}}, "ground_state": {"method": "r²SCAN", "program": "dft", "energy_above_hull_meV_per_atom": 34, "magnetic_order": "antiferromagnetic"}, "notes_on_the_results": {"notes": ["By Löwdin's projections in the DFT code, Au's d orbitals hold 9.55 electrons, and dxy + dx²−y² − (dxz + dyz)/2 − dz² is +0.02, with z along the axis of Vzz. These counts move charge from anions to cations, so they compare only between sites with like neighbours, and to about 0.03 electron. A positive imbalance makes Vzz more positive, but uneven p orbitals, which aren't counted, often outweigh it.", "The gradient at Au is less sure than the known error says. Those of linear gold(I) were 11 to 38% too small, and those of square-planar gold(III) up to 1.9 mm/s off, most of all where the measured one is near zero.", "At V1, V2, V3 and N, a coarser mesh of k-points may change the gradient by up to a quarter, or by 0.04 × 10²¹ V/m² where it is small.", "Where the asymmetry is near 1, Vzz's sign and axis say little.", "The remaining notes are on the crystal's structure and ground state.", "The crystal lies 34 meV per atom above another structure of this formula, one from our own calculations in space group Pm-3m."]}, "run_times": {"this_property": ["r²SCAN single point with electric field gradients (10 atoms, 3,087 k-points, spin-polarised): 2.3 min on 16 vCPUs (Intel Xeon).", "r²SCAN single point with electric field gradients on a coarser k-mesh as a check (10 atoms, 1,600 k-points, spin-polarised): 2.2 min on 16 vCPUs (Intel Xeon).", "r²SCAN single point (10 atoms, 800 k-points, spin-polarised): 65 s on 16 vCPUs (AMD EPYC).", "Together these used 89 vCPU-minutes."]}}